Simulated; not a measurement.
{"series": "Mg on Zn's site in different crystals", "what_changes": "the host, in order of its band gap", "about": "These values are gathered from the members' own records, and the series may have further members that aren't given here. A pair of members is compared in the methods that have both. The methods disagree on it if two put it in opposite orders, each by more than any stated margin, and it's otherwise too close to tell if one is within that margin. Signs are counted likewise. A percentage is null where the mean size is within the margin. Agreement between methods doesn't show that they're right.", "quantities": [{"quantity": "formation energy from the elements at 0 K, with the Fermi level in mid-gap, in eV", "methods_and_checks": ["The guest comes from its element at 0 K, and any atom that it replaces returns to its own, so no compound limits their chemical potentials. The Fermi level is in the middle of HSE06's gap, and each method has its own lowest charge there. The elements have r²SCAN's structures and magnetic orders in each method, but for weak moments and moves worth under 0.05 eV, and any change that r²SCAN found in a larger supercell is added in each. Unless it's noted otherwise, the r²SCAN and rev-vdW-DF2 values are VASP's, shifted by our DFT code's difference from it on single points in r²SCAN. The HSE06 value comes from the same code and supercells as its levels, with no dispersion forces. The rev-vdW-DF2 value comes from single points in VASP on r²SCAN's structures and spins, at each charge within 0.5 eV of the lowest in r²SCAN. HSE06's and rev-vdW-DF2's formation energies haven't been checked against measurements."], "members": [{"member": "ZnO (P6_3mc)", "r²SCAN": -2.47, "HSE06": -2.35, "rev-vdW-DF2": -2.51}, {"member": "ZnInGaO4 (R3m)", "r²SCAN": -2.61, "HSE06": -2.47, "rev-vdW-DF2": -2.65}, {"member": "ZnTe (F-43m)", "r²SCAN+rVV10": -0.83, "HSE06": -0.63, "rev-vdW-DF2": -0.7}, {"member": "ZnSe (F-43m)", "r²SCAN": -1.12, "HSE06": -0.93, "rev-vdW-DF2": -1.03}, {"member": "Zn2SnO4 (P4_122)", "r²SCAN": -2.88, "rev-vdW-DF2": -2.94}, {"member": "Zn4SeS3 (P-43m)", "r²SCAN": -1.2, "HSE06": -1.02, "rev-vdW-DF2": -1.14}, {"member": "ZnS (F-43m)", "r²SCAN": -1.22, "HSE06": -1.05, "rev-vdW-DF2": -1.18}], "agreement": {"margin": 0.1, "all methods": {"on_each_member's_sign": {"agree": 7, "disagree": 0}, "on_each_pair's_order": {"agree": 17, "disagree": 0, "too_close_to_tell": 3}}, "r²SCAN against rev-vdW-DF2": {"on_each_member's_sign": {"agree": 6, "disagree": 0}, "on_each_pair's_order": {"agree": 12, "disagree": 0, "too_close_to_tell": 3}, "mean_difference": -0.00833, "mean_absolute_difference_as_percent_of_the_mean_size": 2.9, "mean_absolute_difference_in_changes_between_members_as_percent_of_their_mean_size": 7.3}, "HSE06 against rev-vdW-DF2": {"on_each_member's_sign": {"agree": 6, "disagree": 0}, "on_each_pair's_order": {"agree": 13, "disagree": 0, "too_close_to_tell": 2}, "mean_difference": 0.127, "mean_absolute_difference_as_percent_of_the_mean_size": 8.3, "mean_absolute_difference_in_changes_between_members_as_percent_of_their_mean_size": 5.2}}}]}